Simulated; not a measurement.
{"formula": "Fe4GaAl3", "space_group": "Pmmm", "property": "magnetic moments under pressure", "method": {"name": "r²SCAN, from cells of slightly less and more volume with the shape and atoms relaxed, at 0 K", "program": "dft", "known_error": "In our tests of r²SCAN on three strongly magnetic metals, the net moment's fall with pressure was within 12% of the measured one in two of them, but three times too small in YFe₂, and in 29 crystals whose d ln m/d ln V was 1 or more, another meta-GGA found no magnetic order in half, and typically differed by a factor of two in the rest."}, "notes": ["The remaining notes are on the crystal's structure and ground state.", "r²SCAN can give a metal moments that are too large, or that the real one lacks, and can choose the wrong order."], "caution": "The crystal's structure or ground state is in some doubt; see the notes after the results.", "structure": {"cell": {"a": 3.732, "b": 3.7, "c": 7.403}, "sites": [["Fe", "1a", 0, 0, 0], ["Fe", "1c", 0, 0, 0.5], ["Fe", "2r", 0, 0.5, 0.2508], ["Ga", "1f", 0.5, 0.5, 0], ["Al", "1h", 0.5, 0.5, 0.5], ["Al", "2s", 0.5, 0, 0.2485]], "relaxed_in": "r²SCAN", "starting_structure": "a calculated one from the Alexandria database"}, "values": {"log_moment_slope_with_log_volume": 0.84, "hydrostatic_bulk_modulus_GPa": 140}, "ground_state": {"method": "r²SCAN", "program": "dft", "energy_above_hull_meV_per_atom": 0, "magnetic_order": "antiferromagnetic"}, "notes_on_the_results": {"notes": ["With 2% less and more volume (steps of 0.02 in ln V), and the shape and atoms relaxed, in the same magnetic order, the pressure changes by +2.93 and −2.68 GPa, which is a bulk modulus of 140 GPa. Each 1% of volume changes a by 0.39%, b by 0.30% and c by 0.31%.", "The integral of the spin density's size, which is 1.38 μB per atom, changes by −1.69% when squeezed and by +1.66% when stretched, so d ln m/d ln V is 0.84.", "The remaining notes are on the crystal's structure and ground state.", "The crystal's relaxation moved far from the starting structure."]}, "run_times": {"this_property": ["r²SCAN relaxation in a fixed cell, 8 runs (16 atoms, 450 k-points, spin-polarised): from 21 s (1 step) to 35 s (3 steps) on 16 vCPUs (AMD EPYC), summing to 3.5 min."]}}